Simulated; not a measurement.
{"formula": "Ag2InSnSe4", "space_group": "Pmn2_1", "property": "Bader charges", "method": {"name": "r²SCAN+rVV10, with Bader's analysis of the density", "program": "our DFT code", "known_error": "In our tests on over 100 crystals, our DFT code's and VASP's mean charges of an element differed by 0.01 e in the median, and by about 0.3 e at most, in perchlorates, where our DFT code's match a calculation with all the electrons."}, "notes": ["A Bader charge is not an oxidation state: in a salt it's usually smaller, and in an alloy it also counts how the atoms share the space.", "Our own script averages the atoms' charges, and gives any maximum of the density on a bond between two like atoms of a non-metal or metalloid to those atoms.", "Electrons between the atoms, as in an electride, count as an atom's unless the density has a maximum there.", "The values leave out spin–orbit coupling."], "structure": {"cell": {"a": 9.107, "b": 7.207, "c": 6.85}, "sites": [["Ag", "4b", 0.2514, 0.1882, 0], ["In", "2a", 0, 0.6612, 0.0039], ["Sn", "2a", 0, 0.3101, 0.5178], ["Se", "2a", 0, 0.3208, 0.1295], ["Se", "2a", 0, 0.663, 0.6203], ["Se", "4b", 0.236, 0.8326, 0.1157]], "relaxed_in": "r²SCAN+rVV10", "starting_structure": "a calculated one from the Alexandria database"}, "values": {"mean_charges_e": {"Ag": 0.33, "In": 1.1, "Sn": 1.08, "Se": -0.71}, "mean_basin_volumes_Å3": {"Ag": 23.9, "In": 21.6, "Sn": 25.1, "Se": 32.5}}, "ground_state": {"method": "r²SCAN+rVV10", "program": "our DFT code", "energy_above_hull_meV_per_atom": 89, "magnetic_order": "none"}, "run_times": {"this_property": ["Our DFT code, r²SCAN+rVV10 single point with Bader charges (16 atoms, 200 k-points): 38 s on 16 vCPUs (AMD EPYC)."]}}